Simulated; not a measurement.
{"formula": "NaAgCuF5", "space_group": "P-1", "property": "magnetic ordering temperature, exchange couplings and magnons", "method": {"name": "r²SCAN+U (U = 3 eV on Cu) fit to collinear orders' energies, with a classical Monte Carlo", "program": "The DFT code and UppASD 6.0.2", "known_error": "Our tests had too few crystals with such spins to give its error."}, "notes": ["These values belong to the calculated collinear order, which may well not be the real one, and another order would have others.", "The couplings are from the energies of collinear orders, with the relaxed crystal held. 22 runs were made, in cells of up to 64 atoms. The k-meshes have 12 to 24 points.", "The Curie–Weiss temperature is much rougher than an ordering temperature, and can have the wrong sign where couplings compete.", "With the same couplings, quantum spins S would have mean-field and Curie–Weiss temperatures (S + 1)/S times as large as these classical ones.", "With a U the couplings and magnons may still be too strong. Classical spins order too low, which can hide that in the temperature.", "An element's sites are numbered as they come in the structure.", "The remaining notes are on the crystal's structure and ground state.", "r²SCAN+U can choose the wrong magnetic order, or give one to a crystal that really has none.", "Where Cu is beyond divalent, the gap and the moments can be false: r²SCAN with a U gave both to LaCuO₃, whose films are paramagnetic metals (Wang et al., arXiv:2504.07369, 2025).", "With a U, an order of the d orbitals can distort a crystal far more than it really does."], "caution": "Some of these results are doubtful; see the notes after them.", "structure": {"cell": {"a": 5.552, "b": 6.129, "c": 7.138, "alpha": 107.25, "beta": 90.26, "gamma": 113.08}, "sites": [["Na", "2i", 0.3404, 0.638, 0.1669], ["Ag", "2i", 0.317, 0.6947, 0.6758], ["Cu", "1a", 0, 0, 0], ["Cu", "1b", 0, 0, 0.5], ["F", "2i", 0.0827, 0.7109, 0.9201], ["F", "2i", 0.0979, 0.7147, 0.4366], ["F", "2i", 0.1185, 0.0744, 0.7688], ["F", "2i", 0.4019, 0.2551, 0.5144], ["F", "2i", 0.4281, 0.2927, 0.1052]], "relaxed_in": "r²SCAN+U (U = 3 eV on Cu)", "starting_structure": "a calculated one from the Alexandria database"}, "values": {"neel_temperature_K": null}, "ground_state": {"method": "r²SCAN+U", "program": "dft", "energy_above_hull_meV_per_atom": 35, "magnetic_order": "antiferromagnetic"}, "notes_on_the_results": {"notes": ["Without a U, this fit gave KCuF₃ five times its measured temperature, so with spins on Cu none of the figures below is given as a value.", "They are fitted to E = −Σ J e·e over pairs of unit vectors, so a positive J favours parallel spins. There are 16 couplings, out to 6.1 Å, which take in those of longer bonds. Of the couplings, 7 are too small to tell from none, and taken as none. The fit has no separate term for one bond within that reach, at 6.11 Å, so its coupling is either missing or taken in by others. The fit misses the energies by 0.23 meV per spin, where those energies span 18 meV per spin. So large a misfit could hide weak couplings that matter, so the results are rough. The spins are Ag 1.0, Cu2 1.0 and Cu1 1.0 μB, by the orders' net moments. Divalent silver is like divalent copper, for which KCuF₃ came out over four times too warm, and it has hardly been tested here.", "The chief couplings in meV, each with the first atom's number of such neighbours and how their spins lie: Ag–Cu1 −1.7 (1 at 3.46 Å, parallel), +0.5 (1 at 3.88 Å, opposed), −1.5 (1 at 5.13 Å, opposed), +1.5 (1 at 5.16 Å, opposed); Ag–Cu2 −1.1 (1 at 3.48 Å, opposed), +6.6 (1 at 3.91 Å, parallel); Cu2–Cu1 −9.9 (2 at 3.57 Å, opposed); Ag–Ag −0.6 (1 at 4.05 Å, parallel), −2.0 (2 at 5.55 Å, opposed).", "All of one atom's couplings add up to: Ag +8.79, Cu2 +35.2, Cu1 +15.2 meV. In such a sum each counts as positive where it favours this order. In the model, parallel spins lie 12 meV per spin above this order, with the structure held.", "Cooled in UppASD, the model ends in a spiral or canted state, 0.56 meV per spin below this order. That gain is 6.2% of the cooled state's energy. In that state the Ag–Cu1 pairs at 3.46 Å that are parallel in this order have a mean cosine of +0.13, and the Ag–Cu1 pairs at 5.16 Å that are opposed in this order have a mean cosine of +0.48.", "In a classical Monte Carlo (UppASD) the cooled state orders at 24 K, against 84 K in mean field. That state isn't the collinear order that was calculated. Many other orders have almost the same energy, and the order in which the simulated sample began may only be frozen in, so the Monte Carlo's figure is an upper bound. The Curie–Weiss temperature is −30 K for these classical spins.", "The remaining notes are on the crystal's structure and ground state.", "The crystal's relaxation began in space group C2/c with 16 atoms in the primitive cell, and didn't keep that symmetry.", "The crystal has moments on Ag, which has no U, and in our tests on such compounds the gap in r²SCAN+U was typically a third of HSE06's."]}, "run_times": {"this_property": ["r²SCAN+U single point, 22 runs (spin-polarised): from 14 s (32 atoms, 24 k-points) to 2.1 min (64 atoms, 16 k-points) on 16 vCPUs, summing to 18 min.", "UppASD, classical Heisenberg Monte Carlo temperature scan with the model's ground state (8 spins and 34 couplings per cell, supercells of some thousands of spins): 27 s on 16 vCPUs (Intel Xeon).", "Together these used 4.8 vCPU-hours."]}}